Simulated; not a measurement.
{"formula": "ScZnAl", "space_group": "Imma", "property": "optical response and colour of a metal", "method": {"name": "r²SCAN", "program": "dft", "known_error": "In our tests on 21 metals, its reflectance near 633 nm missed the measured one by 4 percentage points in the median, but by 19 to 28 in copper, TiN and AuAl₂, and in an earlier test by 38 in VN."}, "notes": ["The spectrum is that of independent particles, without local fields or spin–orbit coupling. The free electrons' damping isn't calculated, but taken as 0.1 eV. The transitions between bands are smeared by 0.1 eV, and their lifetimes, which would smooth peaks and dips, are left out.", "A reflectance is a flat surface's at normal incidence, and the colour is that of its mirror reflection in daylight. They and ε are means over polarisations. The film is free-standing and has that mean ε, and the sunlight is AM1.5G. The sphere is far smaller than the wavelength, and a value for a range is a mean over photon energy.", "The lowest plasmon is taken as the first energy at which ε₁ rises through zero with an ε₂ under 2, or under 5 if that zero is sharp. The strongest peak of energy loss can lie far higher. Over 8 eV ε₁ often grazes zero, so the plasmon can be many eV wide, and another zero could have counted. Its energy hasn't been tested against measurement."], "caution": "The crystal's structure or ground state is in some doubt; see the notes after the results.", "structure": {"cell": {"a": 5.22, "b": 5.329, "c": 7.423}, "sites": [["Sc", "4e", 0, 0.25, 0.6256], ["Zn", "4c", 0.25, 0.25, 0.25], ["Al", "4a", 0, 0, 0]], "relaxed_in": "r²SCAN", "starting_structure": "a calculated one from the Alexandria database"}, "values": {"unscreened_plasma_energy_of_free_electrons_eV": 4.91, "least_unscreened_plasma_energy_over_polarisations_eV": 4.79, "polarisation_of_plasmon_and_onset": "none, as they are those of the mean ε", "lowest_plasmon_eV": 14.27, "interband_onset_eV": null, "reflectance_percent": {"450 nm": 46, "550 nm": 51, "633 nm": 54, "650 nm": 55}, "permittivity_at_633_nm": {"ε1": -2.8, "ε2": 16}, "interband_ε2": {"0.5 eV": 61, "0.75 eV": 36, "1 eV": 24, "1.25 eV": 17, "1.5 eV": 21, "2 eV": 15, "3 eV": 11, "5 eV": 14}, "plasmonic_quality_−ε1/ε2_at_633_nm": 0.18, "colour_CIELAB": {"L*": 77, "a*": 1, "b*": 5, "C*": 5}, "sunlight_absorbed_by_an_opaque_piece_percent": 41, "daylight_through_a_10_nm_film_percent": 30, "width_of_hyperbolic_range_eV": 0.0, "absorption_of_a_small_sphere_in_water_um2_per_um3": {"400 to 700 nm": 19, "700 to 1350 nm": 6.6}, "mean_interband_ε2_from_800_to_2500_nm": 28}, "ground_state": {"method": "r²SCAN", "program": "dft", "energy_above_hull_meV_per_atom": 15, "magnetic_order": "none"}, "notes_on_the_results": {"notes": ["The free electrons' plasma energy is 4.91 eV (5.0 along a, 4.8 along b and 4.9 along c). The mean ε₁ first rises through zero at 2.81 eV, but with an ε₂ of 12 that is too damped to count as a plasmon. The lowest zero that is sharp, or has little loss, is the plasmon at 14.27 eV.", "Up to 8 eV, the mean ε₂ of the transitions between bands has a local peak of 14 at 4.8 eV. It is already over 1 at 0.3 eV, the lowest energy that is looked at, so no onset is given. A clear window, in which it stays under 1 just above the plasmon, is looked for only where the plasmon lies under 5 eV.", "At 633 nm, by axis, ε is 0.81 + 17i along a, −5.0 + 15i along b and −4.1 + 15i along c. Depending on the polarisation, it reflects 50% along a, 57% along b and 55% along c, a contrast of 6 points by the unrounded values.", "The absorption of a small sphere of it in water has no strong, clear peak between 0.5 and 5 eV, but rises to 38 μm² per μm³ by 5 eV. The sphere's plasmon needs ε₁ near −3.5 and a small ε₂.", "From 2.58 eV to 3.01 eV, ε₁ is negative for one polarisation and positive for another, and that is the widest of several such stretches. But to count as hyperbolic it has to be larger in size than ε₂ in both, and no such range is 0.05 eV wide. Within that stretch it comes nearest at 2.71 eV, where ε is −0.14 + 13i along a, −0.49 + 13i along b and 0.46 + 12i along c.", "The remaining notes are on the crystal's structure and ground state.", "The crystal lies 15 meV per atom above another structure of this formula, one from our own calculations in space group P6_3mc."]}, "run_times": {"this_property": ["r²SCAN single point with independent-particle optics (6 atoms, 576 k-points, 288-point k-mesh for the optics, 70 bands, k·p interpolation between the k-points): 41 s on 4 vCPUs (AMD EPYC)."]}}